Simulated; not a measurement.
{"material": "amorphous SiO₂/largely crystalline HfO₂ with an oxide layer of 50% Tl and 50% Y", "family": "dipole layers between amorphous silica and largely crystalline hafnia", "design": {"dopant": "Y", "codopant": "Tl", "share": 50}, "added_cations_1e14_per_cm2": {"Tl": 3.63, "Y": 3.63}, "method": "Learned potentials made this structure. NEP89 quenched the two films, and PET-MAD relaxed them, and then, with every mass set to 25 u, melted the middle of the stack at 5000 K, held it at 3200 K for 4.5 ps, cooled it to 1400 K in 9 ps and then to 100 K, and relaxed it. r²SCAN at 500 eV (PAW, Γ point, dipole correction) then relaxed it for up to 12 steps, towards 0.12 eV/Å. Atoms tagged 0 stayed where the potentials put them, and those tagged 2 moved as one body. The undoped stacks' and crystalline oxides' values were calculated beforehand in the DFT code, with the same PAW files. A threshold shift is the vacuum step of a blank, which is the same stack with a layer of HfO₂, less this stack's.", "check_against_measurements": "This method missed its check: for six elements, differences between mean shifts were 0.32 V off, where 0.25 was allowed and predicting no change gives 0.44. That supports a large change's direction, and not its size. The other quantities are unchecked. No measured shift was compared for Tl. Measured with Y alone, in other stacks: −0.14 V for 0.1 nm of its oxide, and −0.22 V for 0.7 nm (Zheng et al., IEEE Transactions on Electron Devices, 2022).", "limits": "There is no silicon channel, gate metal or fixed charge, and the layer was put at the interface by hand. The potentials have no explicit long-range electrostatics. PET-MAD's energies favour large dipoles more than r²SCAN's do, so it probably exaggerates differences between layers. The slab's free faces can set its gap. The melt's height is fixed by an assumed volume for each oxide, which the added thickness mostly repeats.", "note": "This is one small glass. Its step scatters from glass to glass by 0.6 to 1.2 V, depending on the layer, so only the mean of many is a prediction. A state's shares are as the DFT code divides it among the atoms, and another division would give other shares.", "zero_of_the_shifts": "The blank only adds HfO₂ to HfO₂, which should shift nothing, yet its vacuum step lies 0.26 ± 0.05 V from that of the stack with no layer, for an unknown cause. So the zero of these shifts is unsure by about that much, and those from the blank were mostly more negative than the measured ones.", "threshold_shift_of_all_cells_V": {"mean": -0.823, "standard_error": 0.08, "cells": 124, "mean_from_the_stack_with_no_layer": -0.56}, "r2SCAN": {"vacuum_step_hafnia_less_silica_eV": 0.332, "slab_gap_eV": 2.398, "highest_filled_state_shares": {"Si": 0.0, "O": 0.81, "Hf": 0.04, "Y": 0.0, "Tl": 0.15}, "lowest_empty_state_shares": {"Si": 0.47, "O": 0.53, "Hf": 0.0, "Y": 0.0, "Tl": 0.0}, "threshold_shift_V": -2.184, "largest_force_left_eV_per_angstrom": 0.088, "dopants": {"Tl": {"effective_coordination_number": 4.62, "oxygen_bond_angstrom": 2.73, "share_of_its_oxygens_on_Si": 0.33, "share_of_its_oxygens_on_Hf": 0.71}, "Y": {"effective_coordination_number": 4.55, "oxygen_bond_angstrom": 2.228, "share_of_its_oxygens_on_Si": 0.69, "share_of_its_oxygens_on_Hf": 0.38}}, "Si_O_Si_bridges": 42, "oxygens_on_one_Si": 11, "O_O_bonds": 0}, "structure_from_the_learned_potentials": {"cell_angstrom": [10.5, 10.5, 29.0], "elements": "Si Si Si O O O O O Si O O O O O O O O O Si O Si O O O Si O O O O O Si O Si O O Si Si O Si Si Si O O O Si O O O Si O O Si O Si Si O O O O O O O O Si O O O Si Si O Si Si Hf O O Hf Hf O Hf O O O O O O Hf O Hf O Hf Hf O O Hf Hf O O O O Hf O O Hf O O O O Hf Hf Hf O Hf O O O O O Hf O O O O O Hf O Hf Hf O Hf O O O Hf O Hf O O O O O Hf O O O Y O O O O Y Tl Tl Tl O O O Y Tl O Y", "tags": "1010001100100101101101001010101101011000111101100110110100011001010110001221222122211212222212121222111211211122111121211121212211112222212111211111111111111111", "positions_angstrom": [[9.352, 8.275, 13.441], [5.356, 6.507, 5.766], [5.419, 1.873, 9.15], [4.18, 5.397, 5.606], [1.628, 4.806, 5.534], [1.114, 8.47, 7.701], [4.956, 3.076, 10.135], [3.518, 1.08, 11.901], [8.049, 5.33, 5.978], [6.78, 2.412, 8.431], [0.723, 1.11, 12.148], [6.089, 2.103, 5.914], [2.906, 4.525, 7.83], [5.518, 9.678, 12.315], [0.042, 10.028, 5.902], [10.466, 4.577, 11.872], [9.511, 9.847, 13.14], [6.75, 5.894, 5.173], [2.979, 5.598, 9.042], [4.668, 6.913, 12.941], [1.043, 8.726, 6.108], [8.164, 7.468, 12.679], [2.514, 9.02, 5.549], [9.442, 9.755, 8.234], [1.009, 1.679, 9.218], [4.476, 9.098, 7.453], [5.536, 8.027, 9.634], [7.927, 3.803, 6.487], [2.191, 9.418, 12.184], [8.487, 1.21, 6.684], [0.291, 4.572, 10.336], [1.874, 0.597, 9.933], [0.017, 8.71, 8.858], [1.544, 5.432, 9.802], [3.513, 2.834, 5.893], [2.096, 0.411, 11.631], [9.828, 0.929, 13.042], [0.571, 7.324, 5.448], [4.574, 1.642, 6.266], [4.758, 7.742, 8.287], [5.125, 0.597, 11.757], [0.734, 8.724, 10.321], [5.516, 0.625, 10.157], [5.882, 1.833, 12.504], [0.358, 5.767, 5.887], [0.744, 3.034, 9.881], [0.286, 7.642, 12.833], [5.62, 6.753, 7.349], [9.351, 6.058, 8.413], [2.429, 6.882, 11.664], [9.371, 4.913, 9.566], [4.083, 9.208, 5.872], [4.3, 5.441, 9.929], [3.357, 6.018, 12.748], [9.804, 0.37, 7.106], [9.526, 7.457, 9.143], [4.896, 7.964, 5.147], [0.142, 5.61, 7.508], [4.504, 1.344, 7.871], [10.049, 1.752, 14.409], [3.885, 4.534, 12.189], [0.369, 1.413, 7.81], [4.37, 0.25, 5.448], [5.048, 4.474, 10.989], [9.456, 5.36, 5.152], [1.655, 0.438, 17.802], [3.315, 7.041, 8.453], [1.388, 8.098, 11.705], [7.274, 1.943, 13.303], [8.207, 6.273, 7.299], [3.06, 4.377, 6.206], [7.349, 2.369, 6.895], [9.168, 8.413, 17.1], [9.891, 5.234, 23.796], [6.394, 8.041, 23.852], [8.192, 10.472, 19.705], [1.144, 9.192, 23.421], [9.893, 10.484, 23.798], [8.142, 3.941, 23.425], [4.917, 3.629, 19.036], [1.143, 7.722, 22.03], [1.141, 5.197, 21.838], [2.892, 5.234, 23.792], [6.469, 9.275, 19.781], [5.115, 1.128, 17.918], [2.893, 1.358, 22.322], [9.762, 10.13, 16.376], [8.145, 9.191, 23.425], [6.39, 2.791, 23.853], [6.392, 1.355, 22.327], [1.142, 3.942, 23.42], [8.14, 2.47, 22.039], [6.416, 1.326, 20.217], [2.894, 6.608, 22.322], [6.575, 2.646, 18.549], [4.651, 10.447, 21.84], [2.427, 8.22, 15.807], [2.894, 8.044, 23.848], [4.648, 5.198, 21.84], [4.643, 3.942, 23.423], [2.452, 5.184, 18.388], [4.934, 6.36, 17.885], [1.099, 10.359, 19.651], [8.143, 7.721, 22.036], [9.451, 7.905, 15.004], [9.53, 9.21, 18.966], [8.142, 5.194, 21.842], [6.078, 7.914, 18.335], [3.123, 9.86, 16.533], [4.259, 5.443, 19.467], [4.645, 7.722, 22.034], [9.89, 1.356, 22.325], [7.131, 9.084, 16.939], [6.694, 2.748, 16.549], [4.868, 10.162, 15.639], [6.281, 6.443, 20.113], [8.142, 10.445, 21.843], [4.746, 0.086, 19.618], [6.392, 5.232, 23.799], [9.921, 1.036, 20.195], [8.07, 3.998, 18.791], [0.191, 6.977, 17.317], [1.141, 10.447, 21.838], [0.511, 1.081, 16.198], [9.896, 8.043, 23.848], [6.499, 0.51, 16.36], [4.646, 9.192, 23.423], [1.14, 2.471, 22.031], [1.248, 6.7, 19.089], [7.92, 6.936, 18.07], [7.811, 0.982, 18.045], [2.931, 6.669, 20.307], [6.394, 6.605, 22.326], [4.643, 2.472, 22.033], [9.892, 6.606, 22.324], [6.393, 10.482, 23.801], [2.894, 10.484, 23.791], [7.563, 3.469, 13.756], [2.891, 2.794, 23.846], [7.34, 0.979, 14.597], [8.139, 5.724, 19.648], [4.339, 9.136, 18.259], [9.893, 2.793, 23.85], [2.215, 0.69, 15.299], [0.861, 6.66, 15.217], [2.894, 0.805, 20.16], [10.46, 2.856, 16.853], [9.989, 6.35, 20.116], [9.59, 5.138, 14.662], [8.53, 5.133, 12.73], [4.999, 7.451, 15.283], [0.591, 3.384, 19.228], [3.781, 3.515, 16.7], [2.501, 5.735, 14.074], [1.664, 8.592, 19.193], [6.457, 5.12, 11.438], [6.114, 7.747, 11.608], [2.005, 3.186, 13.712], [8.541, 1.569, 12.282], [8.726, 3.456, 15.716]]}, "structure_after_r2SCAN": {"cell_angstrom": [10.5, 10.5, 29.0], "elements": "Si Si Si O O O O O Si O O O O O O O O O Si O Si O O O Si O O O O O Si O Si O O Si Si O Si Si Si O O O Si O O O Si O O Si O Si Si O O O O O O O O Si O O O Si Si O Si Si Hf O O Hf Hf O Hf O O O O O O Hf O Hf O Hf Hf O O Hf Hf O O O O Hf O O Hf O O O O Hf Hf Hf O Hf O O O O O Hf O O O O O Hf O Hf Hf O Hf O O O Hf O Hf O O O O O Hf O O O Y O O O O Y Tl Tl Tl O O O Y Tl O Y", "tags": "1010001100100101101101001010101101011000111101100110110100011001010110001221222122211212222212121222111211211122111121211121212211112222212111211111111111111111", "positions_angstrom": [[9.383, 8.384, 13.46], [5.356, 6.507, 5.766], [5.412, 1.9, 9.156], [4.18, 5.397, 5.606], [1.628, 4.806, 5.534], [1.114, 8.47, 7.701], [4.963, 3.112, 10.131], [3.557, 1.127, 11.918], [8.049, 5.33, 5.978], [6.78, 2.412, 8.431], [0.762, 1.179, 12.135], [6.089, 2.103, 5.914], [2.906, 4.525, 7.83], [5.564, 9.74, 12.321], [0.042, 10.028, 5.902], [10.484, 4.624, 11.876], [9.543, 9.95, 13.131], [6.75, 5.894, 5.173], [2.973, 5.602, 9.045], [4.656, 6.985, 12.917], [1.043, 8.726, 6.108], [8.185, 7.585, 12.702], [2.514, 9.02, 5.549], [9.442, 9.755, 8.234], [1.037, 1.709, 9.203], [4.476, 9.098, 7.453], [5.534, 8.045, 9.628], [7.927, 3.803, 6.487], [2.215, 9.465, 12.154], [8.487, 1.21, 6.684], [0.285, 4.582, 10.341], [1.928, 0.657, 9.935], [0.017, 8.71, 8.858], [1.537, 5.436, 9.788], [3.513, 2.834, 5.893], [2.132, 0.47, 11.637], [9.865, 1.03, 13.032], [0.571, 7.324, 5.448], [4.574, 1.642, 6.266], [4.758, 7.742, 8.287], [5.16, 0.657, 11.771], [0.729, 8.755, 10.313], [5.519, 0.658, 10.162], [5.923, 1.912, 12.474], [0.358, 5.767, 5.887], [0.693, 3.049, 9.855], [0.294, 7.724, 12.833], [5.62, 6.753, 7.349], [9.351, 6.058, 8.413], [2.42, 6.918, 11.641], [9.36, 4.928, 9.571], [4.083, 9.208, 5.872], [4.299, 5.451, 9.91], [3.352, 6.077, 12.749], [9.804, 0.37, 7.106], [9.53, 7.457, 9.141], [4.896, 7.964, 5.147], [0.142, 5.61, 7.508], [4.504, 1.344, 7.871], [10.088, 1.883, 14.376], [3.898, 4.597, 12.187], [0.369, 1.413, 7.81], [4.37, 0.25, 5.448], [5.061, 4.521, 10.99], [9.456, 5.36, 5.152], [1.695, 0.668, 17.787], [3.315, 7.041, 8.453], [1.398, 8.146, 11.7], [7.316, 2.047, 13.274], [8.207, 6.273, 7.299], [3.06, 4.377, 6.206], [7.349, 2.369, 6.895], [9.179, 8.607, 17.122], [9.908, 5.522, 23.798], [6.412, 8.329, 23.853], [8.208, 10.743, 19.709], [1.162, 9.48, 23.422], [9.91, 10.772, 23.799], [8.159, 4.229, 23.427], [4.937, 3.909, 19.023], [1.16, 8.01, 22.032], [1.159, 5.486, 21.84], [2.909, 5.522, 23.793], [6.483, 9.55, 19.793], [5.136, 1.39, 17.919], [2.91, 1.646, 22.323], [9.755, 10.325, 16.374], [8.162, 9.479, 23.426], [6.407, 3.079, 23.854], [6.409, 1.643, 22.329], [1.16, 4.23, 23.422], [8.158, 2.758, 22.04], [6.439, 1.617, 20.206], [2.911, 6.896, 22.324], [6.58, 2.91, 18.51], [4.669, 10.735, 21.841], [2.489, 8.319, 15.829], [2.911, 8.332, 23.849], [4.666, 5.486, 21.842], [4.661, 4.23, 23.424], [2.452, 5.402, 18.45], [4.922, 6.664, 17.898], [1.136, 10.621, 19.666], [8.161, 8.009, 22.038], [9.499, 8.058, 15.028], [9.503, 9.455, 18.959], [8.159, 5.483, 21.843], [6.096, 8.182, 18.363], [3.117, 10.006, 16.536], [4.296, 5.723, 19.489], [4.663, 8.01, 22.035], [9.908, 1.644, 22.326], [7.139, 9.302, 16.935], [6.728, 2.962, 16.516], [4.857, 10.36, 15.667], [6.29, 6.714, 20.12], [8.159, 10.734, 21.844], [4.769, 0.359, 19.632], [6.41, 5.52, 23.801], [9.947, 1.305, 20.173], [8.082, 4.242, 18.83], [0.21, 7.184, 17.352], [1.159, 10.735, 21.84], [0.523, 1.244, 16.196], [9.913, 8.332, 23.85], [6.495, 0.721, 16.372], [4.664, 9.48, 23.424], [1.158, 2.759, 22.032], [1.264, 6.932, 19.143], [7.924, 7.17, 18.089], [7.818, 1.228, 18.035], [2.972, 6.975, 20.3], [6.412, 6.894, 22.327], [4.661, 2.76, 22.034], [9.91, 6.895, 22.325], [6.411, 10.77, 23.802], [2.912, 10.772, 23.792], [7.606, 3.579, 13.696], [2.908, 3.082, 23.848], [7.358, 1.121, 14.59], [8.142, 5.973, 19.674], [4.346, 9.408, 18.284], [9.911, 3.082, 23.851], [2.171, 0.74, 15.237], [0.895, 6.778, 15.281], [2.911, 1.08, 20.148], [10.504, 3.054, 16.801], [9.98, 6.627, 20.126], [9.577, 5.305, 14.653], [8.578, 5.257, 12.731], [5.021, 7.644, 15.258], [0.376, 3.642, 19.236], [3.442, 3.561, 17.004], [2.49, 5.822, 14.073], [1.642, 8.847, 19.183], [6.464, 5.186, 11.416], [6.127, 7.8, 11.62], [2.196, 3.173, 13.791], [8.574, 1.645, 12.256], [8.744, 3.594, 15.677]]}, "run_times": ["melt and quench of 2 cells with the learned potential PET-MAD, 64 runs (160 atoms): 2,143 to 5,660 s each on 4 vCPUs (AMD EPYC, Intel Xeon).", "r²SCAN relaxation, 124 runs (160 atoms): 97 to 1,588 s each on 16 vCPUs (AMD EPYC, Intel Xeon).", "HSE06 single point, 4 runs (160 atoms): 531 to 1,010 s each on 16 vCPUs (AMD EPYC, Intel Xeon)."]}